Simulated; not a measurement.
{"formula": "ErTi2Ga4", "space_group": "I4/mmm", "property": "magnetic ordering temperature, exchange couplings and magnons", "method": {"name": "r²SCAN linear response, with a classical Monte Carlo", "program": "Our DFT code and UppASD 6.0.2"}, "notes": ["The spins are turned slightly, with all the electrons free to relax, and the energy is mapped on E = −Σ J e·e over pairs of unit vectors, so a positive J favours parallel spins.", "The model leaves out anisotropy, which can hold a collinear order against a small gain.", "The Curie–Weiss temperature is much rougher than an ordering temperature, and can have the wrong sign where couplings compete.", "A coupling's neighbours are the number of such pairs that an atom of its first site has, on average.", "The remaining notes are on the crystal's structure and ground state.", "Er is calculated as trivalent, with its 4f electrons held in the core, so their moment and levels are left out. Its PAW file is pslibrary's, regenerated with an added f projector that was set by agreement with VASP.", "r²SCAN can give a metal moments that are too large, or that the real one lacks, and can choose the wrong order."], "caution": "Some of these results are doubtful; see the notes after them.", "values": {"neel_temperature_without_4f_moments_K": null, "mean_field_temperature_without_4f_moments_K": null, "curie_weiss_temperature_without_4f_moments_K": 279, "model_keeps_the_order": false, "magnon_bandwidth_meV": null, "mean_spins_with_what_they_induce_μB": {"Ti": 0.88}, "chief_couplings": [{"pair": "Ti–Ti", "distance_Å": 2.76, "neighbours": 2, "spins": "parallel", "J_meV": 37.1}, {"pair": "Ti–Ti", "distance_Å": 4.7, "neighbours": 4, "spins": "opposed", "J_meV": 2.6}, {"pair": "Ti–Ti", "distance_Å": 5.45, "neighbours": 8, "spins": "opposed", "J_meV": -2.1}, {"pair": "Ti–Ti", "distance_Å": 5.53, "neighbours": 2, "spins": "parallel", "J_meV": 2.1}, {"pair": "Ti–Ti", "distance_Å": 7.2, "neighbours": 4, "spins": "parallel", "J_meV": -1.6}, {"pair": "Ti–Ti", "distance_Å": 7.2, "neighbours": 4, "spins": "parallel", "J_meV": 0.7}, {"pair": "Ti–Ti", "distance_Å": 8.29, "neighbours": 2, "spins": "parallel", "J_meV": -2.5}]}, "structure": {"cell": {"a": 6.647, "c": 5.529}, "sites": [["Er", "2a", 0, 0, 0], ["Ti", "4d", 0, 0.5, 0.25], ["Ga", "8h", 0.305, 0.305, 0]], "relaxed_in": "r²SCAN", "starting_structure": "a measured one from the Crystallography Open Database"}, "measured": ["The measured magnetic order of its Er atoms is ferromagnetic, by neutron diffraction (Saad et al., 2018). The calculation holds the 4f electrons of Er in the core, and so leaves out their moments.", "A real order can be non-collinear, or repeat over a longer distance than any of the few arrangements that are calculated."], "ground_state": {"method": "r²SCAN", "program": "our DFT code", "energy_above_hull_meV_per_atom": 7, "magnetic_order_without_4f_moments": "antiferromagnetic"}, "notes_on_the_results": {"notes": ["In this calculation it is a metal. The 4f spins of Er are left out, since those electrons are held in the core. So these results are for the other spins alone. In the real crystal the 4f spins couple to those, which can change the order, its temperature and its magnons, most where the other spins' own couplings are weak.", "All of one atom's couplings add up to: Ti +81.0 meV. In such a sum each counts as positive where it favours this order. The model fades them out between 12 and 24 Å, and each sum is of the faded ones, though the chief couplings are given whole. In the model, parallel spins lie 4.5 meV per spin above this order, with the structure held.", "Cooled in UppASD, the model ends in a spiral or canted state, 0.21 meV per spin below this order. That gain is 0.5% of the cooled state's energy. In that state the Ti–Ti pairs at 5.45 Å that are opposed in this order have a mean cosine of 0.00, and the Ti–Ti pairs at 7.20 Å that are parallel in this order have a mean cosine of −1.00.", "In a classical Monte Carlo (UppASD) the cooled state orders at 115 K, against 315 K in mean field. Since that state isn't the collinear order that was calculated, neither of its temperatures is given as a value. Couplings from small turns may not hold so far from the calculated order, so they suggest only that turning some spins would lower it. Moments this small change their size as they turn, which the model leaves out, so the temperatures may be wrong by a factor of two or more.", "The response is on a k-mesh of 432 points, with a smearing of 0.1 eV.", "A metal's distant couplings converge slowly. In our test on 142 metals of up to 16 atoms, by the force theorem, a k-mesh 1.5 times as fine, with the couplings faded out by 36 Å, changed the mean-field temperature by a median 1%. It changed those stiffnesses and magnon speeds that we would give as values by a median 3%, and one in ten by over 14%, and it reversed the order's stability against small turns in 9 of the metals."]}, "run_times": {"this_property": ["Our DFT code, r²SCAN single point (14 atoms, 72 k-points, spin-polarised, light settings): 22 s on 4 vCPUs (AMD EPYC).", "Our DFT code, r²SCAN single point with exchange couplings (14 atoms, 432 k-points, spin-polarised): 4.4 min on 16 vCPUs (Intel Xeon).", "UppASD, classical Heisenberg Monte Carlo temperature scan with the model's ground state (4 spins and 1,888 couplings per cell, supercells of some thousands of spins): 7.0 min on 2 vCPUs (AMD EPYC).", "Together these used 86 vCPU-minutes."]}}